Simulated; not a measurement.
{"formula": "C12H34Cl2N4O2P2Pt", "space_group": "P-1", "property": "Bader charges", "method": {"name": "r²SCAN+rVV10, with Bader's analysis of the density", "program": "our DFT code", "known_error": "In our tests on over 100 crystals, our DFT code's and VASP's mean charges of an element differed by 0.01 e in the median, and by about 0.3 e at most, in perchlorates, where our DFT code's match a calculation with all the electrons."}, "notes": ["Sites are numbered by element in the order of the structure's list, and are given only where an element's atoms differ by 0.05 e or more.", "A Bader charge is not an oxidation state: in a salt it's usually smaller, and in an alloy it also counts how the atoms share the space.", "Our own script averages the atoms' charges, and gives any maximum of the density on a bond between two like atoms of a non-metal or metalloid to those atoms.", "The values leave out spin–orbit coupling.", "The remaining notes are on the crystal's structure and ground state.", "In a crystal of molecules, the gap in r²SCAN+rVV10 was typically 35 to 45% narrower than by G₀W₀ in our tests."], "structure": {"cell": {"a": 8.007, "b": 8.379, "c": 9.493, "alpha": 109.66, "beta": 107.46, "gamma": 105.07}, "sites": [["N", "2i", 0.3373, 0.3624, 0.1969], ["N", "2i", 0.3975, 0.1603, 0.0283], ["H", "2i", 0.0142, 0.2434, 0.652], ["H", "2i", -0.0053, 0.3643, 0.3373], ["H", "2i", 0.1639, 0.1363, 0.7245], ["H", "2i", 0.1333, 0.5729, 0.4348], ["H", "2i", 0.1666, 0.6627, 0.0646], ["H", "2i", 0.1697, 0.3439, 0.8669], ["H", "2i", 0.1866, 0.2064, 0.4431], ["H", "2i", 0.2833, 0.7475, 0.2832], ["H", "2i", 0.2634, 0.4082, 0.2616], ["H", "2i", 0.295, 0.0648, 0.5047], ["H", "2i", 0.3034, 0.683, 0.8666], ["H", "2i", 0.3791, 0.8712, 0.1852], ["H", "2i", 0.3601, 0.0486, 0.9205], ["H", "2i", 0.3921, 0.1939, 0.4105], ["H", "2i", 0.3692, 0.5297, 0.6437], ["H", "2i", 0.4312, 0.3997, 0.7497], ["H", "2i", 0.4477, 0.6172, 1.0008], ["Pt", "1a", 0, 0, 0], ["C", "2i", 0.0792, 0.2145, 0.7543], ["C", "2i", 0.2479, 0.7869, 0.1828], ["C", "2i", 0.2667, 0.1884, 0.0821], ["C", "2i", 0.2611, 0.117, 0.4132], ["C", "2i", 0.4373, 0.6661, 0.9061], ["C", "2i", 0.4609, 0.5389, 0.7605], ["P", "2i", 0.1066, 0.9222, 0.2123], ["O", "2i", 0.0921, 0.46, 0.3343], ["Cl", "2i", 0.2352, 0.8341, 0.6494]], "relaxed_in": "r²SCAN+rVV10", "starting_structure": "a measured one from the Crystallography Open Database"}, "values": {"mean_charges_e": {"N": -1.3, "H": 0.17, "Pt": 0.13, "C": -0.07, "P": 2.0, "O": -1.25, "Cl": -0.78}, "charges_of_unlike_sites_e": {"H1": 0.09, "H2": 0.6, "H3": 0.08, "H4": 0.6, "H5": 0.05, "H6": 0.03, "H7": 0.07, "H8": 0.06, "H9": 0.53, "H10": 0.08, "H11": 0.08, "H12": 0.07, "H13": 0.48, "H14": 0.06, "H15": 0.05, "H16": 0.03, "H17": 0.0, "C1": -0.72, "C2": -0.69, "C3": 1.05, "C4": -0.72, "C5": 0.34, "C6": 0.34}, "mean_basin_volumes_Å3": {"N": 14.0, "H": 5.6, "Pt": 25.4, "C": 10.0, "P": 9.6, "O": 21.0, "Cl": 33.7}}, "ground_state": {"method": "r²SCAN+rVV10", "program": "our DFT code", "energy_above_hull_meV_per_atom": 125, "magnetic_order": "none"}, "notes_on_the_results": {"notes": ["The remaining notes are on the crystal's structure and ground state.", "Its volume ends 5% smaller than in the measured structure from which it began. The calculation leaves out thermal and zero-point expansion."]}, "run_times": {"this_property": ["Our DFT code, r²SCAN+rVV10 single point with Bader charges (57 atoms, 80 k-points): 33 s on 16 vCPUs (AMD EPYC)."]}}